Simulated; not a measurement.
{"property": "binding of a point defect to a dislocation", "host": "AlAs", "host_structure": "zinc-blende", "dislocation": "perfect 60° dislocation", "burgers_vector": "1/2⟨110⟩, 4.02 Å long", "line": "⟨110⟩", "glide_plane": "{111}", "core": "As core", "form": "glide set, with a 5/7 ring and a single period (rings as seen along the line)", "defect": "Ni in place of Al", "series": ["Substitutes for Al, and its vacancy, at the perfect 60° dislocation (As core) in AlAs, by defect", "Ni in place of Al at the dislocations of AlAs, by dislocation"], "definition": "The defect's energy in the perfect crystal less that at its best place found at the core, each over the same cell without it, so that a positive value means attraction. The defect is defined by the atoms added and removed, and may take any shape. The main value has the Fermi level at the middle of each method's own gap, and on each side the charge that HSE06 makes stable there, among those found. The cores' own bands keep their filling.", "cell": "A periodic cell of 576 atoms, 16.1 Å long along the line, has two straight dislocations of opposite sign. Each lies 20 Å from the nearest other, and the cell was strained to cancel its mean stress, except along the line. They were begun undissociated, and the cell is too small for widely split partials. The two cores are chemically unlike, and can carry opposite charges, which shifts each one's electrostatic potential. One dislocation takes the defect.", "method": "Plane-wave PAW DFT in our DFT code, at 0 K, with no vibrations or spin–orbit coupling. Every run has a cutoff of 330 eV (the middle of its fade, and below the program's default for many elements), with our DFT code's larger frozen core for As, and Gaussian smearing of 0.01 eV. r²SCAN relaxed the structures, at its own lattice. The values in HSE06 and a dielectric-dependent r²SCAN hybrid (12.1% exact exchange, which is 1/ε∞ in r²SCAN) are single points on those. Each supercell's energy follows our DFT code's search for lower electronic states, magnetic ones included. The reference is a perfect supercell of 576 atoms with the same length along the line. Forces are under 0.02 eV/Å, at the k-point (¼, ¼, ¼). Charged cells have Kumagai and Oba's correction, with r²SCAN's static permittivity (a mean of 10.3), and the two cells are aligned by the potential at the atoms farthest from the cores. A charge counts only where our own test finds its carriers bound to the defect, and not spread through the cell or along a core. A carrier that only a hybrid's own relaxation would trap is missed.", "search": "At the core the learned potential PET-OMat made 55 relaxations, from unlike sites and from random leaps. At each charge of the main search another learned potential relaxed 35 starts. DFT relaxed 20 structures: the lowest of those and some sites picked for their strain or bonding, and at other charges its own lowest. The perfect crystal was searched likewise, with 4 in DFT. At the charge +1 at the core, HSE06 was also run on a structure of higher spin (4 As at 2.37–2.45 Å, 2.9 Å from the core's middle), which in r²SCAN has 2 μB and lies 0.16 eV above the best. Each hybrid that ran at that charge takes the lower of the two, which in HSE06 and the dielectric-dependent r²SCAN hybrid is that structure.", "known_errors": "This kind of calculation missed its small check against measurements. In Si, r²SCAN binds neutral O 44% and neutral B 90% more strongly than measured, and neutral Au 53% more weakly, though measurements average over sites. A weaker check of sites, mostly against images of nitride alloys, passed with 9 of 10: in eight cases in GaN, AlN and diamond (four from one experiment) r²SCAN puts the solute on the observed side of the core, as its size alone would, and in GaN it picks the dislocation that gathers more Al, but not the one that gathers more Mg. Binding energies in other hosts, and the charge levels, are unchecked. In 15 repeats, a cell with 1.8 times the atoms changed r²SCAN's binding by 0.025 eV (3%) on average, and by up to 0.08 eV (20%) for a charged dopant in GaAs. In 5, a longer line changed it by 0.016 eV (1%) on average. In 29 random cases, two searches from different seeds, one twice as wide and neither with exchanges of atoms, gave main values within 0.05 eV in 25. For a vacancy and an interstitial in SiC they differed by 0.6 and 0.7 eV (19 and 66%). In 6 cases the energy at some charge differed by over 0.1 eV, so the other charges and the levels are less sure. On 67 bindings in 14 semiconductors, r²SCAN in VASP differed by 0.024 eV (2%) on average, and at most by 0.18 eV (43%), for Cu in InP. That leaves out five in which VASP ended in another spin state, and those in which it gave no value. In 58 tests of r²SCAN, PBEsol and RPBE on small cells, these settings gave forces within 0.5% of those at 600 eV with the default cores.", "doubts": ["A charged defect's binding here includes the electrostatic potential of a charged line, which depends on the distance to the other core, and in a real crystal on its screening.", "Some of these results are doubtful; see the notes after them."], "charge": {"at_the_core": 1, "in_the_perfect_crystal": -1}, "binding_energy_eV": {"r²SCAN": 0.68, "HSE06": 0.63, "dielectric-dependent r²SCAN hybrid": 0.52}, "agreement": "All find attraction. They span 0.16 eV, or 26% of their mean size.", "by_charge": {"+2": {"r²SCAN at the core": "4 As at 2.32–2.39 Å, 1.0 μB, but not stable while the clean core is neutral, so the core itself may hold these carriers", "r²SCAN in the perfect crystal": "not calculated"}, "+1": {"r²SCAN at the core": "4 As at 2.28–2.35 Å, 0.0 μB", "r²SCAN in the perfect crystal": "4 As at 2.36–2.37 Å, 2.0 μB", "binding_eV": {"r²SCAN": 1.86}}, "0": {"r²SCAN at the core": "5 As at 2.31–2.59 Å, 1.0 μB", "r²SCAN in the perfect crystal": "4 As at 2.37–2.38 Å, 3.0 μB", "binding_eV": {"r²SCAN": 0.76, "HSE06": 0.87}}, "−1": {"r²SCAN at the core": "4 As at 2.36–2.43 Å, 2.0 μB", "r²SCAN in the perfect crystal": "4 As at 2.38–2.40 Å, 2.0 μB", "binding_eV": {"r²SCAN": 0.46, "HSE06": 0.36}}, "−2": {"r²SCAN at the core": "leaves electrons in a band", "r²SCAN in the perfect crystal": "4 As at 2.36–2.38 Å, 1.0 μB"}}, "charge_levels": {"about": "Transitions between the charges that count, in eV above the perfect crystal's valence edge, so with no shallow, hydrogen-like ones. HSE06 has only the charges that r²SCAN makes stable, or nearly so, in or near its gap, at the core or in the crystal. The core's are given only within the window in which the clean core stays neutral, as judged by the clean array's bands and by opening or forming a bond to trap two carriers, with like trials of one. Here it's narrowed by a deeper trap, which separate runs found by relaxing a guest's charged form without the guest.", "r²SCAN": {"crystal's_gap": 1.81, "in_the_perfect_crystal": {"0/−1": 0.66, "−1/−2": 1.76}, "window": [0.59, 1.35], "at_the_core": {"+1/−1": 1.02}, "binding_eV_with_the_Fermi_level_at_the_window's_ends": [1.25, 0.46]}, "HSE06": {"crystal's_gap": 2.09, "in_the_perfect_crystal": {"0/−1": 0.47, "−1/−2": 1.93}, "window": [0.83, 1.65], "at_the_core": {"+1/−1": 1.18}, "binding_eV_with_the_Fermi_level_at_the_window's_ends": [1.06, 0.36]}}, "by_place": {"about": "r²SCAN's binding at each unlike place that it relaxed, with the charge 0 there and in the perfect crystal.", "columns": ["x from the core's middle (Å)", "y", "the clean site's volume (% over the crystal's)", "nearest atoms", "binding (eV)"], "rows": [[-1.8, 0.6, -3.4, "5 As at 2.31–2.59 Å, with 1 μB, for 3 in the crystal", 0.76], [2.8, 0.8, 0.1, "4 As at 2.26–2.45 Å, with 1 μB, for 3 in the crystal", 0.64], [-2.3, 0.8, -3.4, "4 As at 2.36–2.43 Å, with 1 μB, for 3 in the crystal", 0.63], [1.3, -2.7, -6.2, "4 As at 2.27–2.33 Å, with 1 μB, for 3 in the crystal", 0.55], [0.9, 3.9, 9.2, "4 As at 2.43–2.56 Å, with 1 μB, for 3 in the crystal", 0.25], [-8.4, 10.7, 0.1, "4 As at 2.37–2.38 Å", 0.02, "between the dislocations"]]}, "structures_in_r²SCAN": {"about": "Of the main states. Atoms are given in Å from the guest, with z along the line, and at the core y normal to {111}. The crystal's nearest neighbours are 2.46 Å apart. A Löwdin charge depends on its basis, and suits only a comparison of the two places.", "clean_core": {"period_ang": 4.02, "in_8.03_ang_of_line": {"rings_of_3_4_5_or_7_atoms": {"5": 2, "7": 6}, "atoms_without_their_four_usual_neighbours": {"As bonded to 2 Al and 1 As": 2, "As bonded to 3 Al and 1 As": 2}}, "shortest_and_longest_bonds_ang": {"Al–As": [2.38, 2.6], "As–As": [2.46, 2.46]}, "least_and_greatest_bond_angle_deg": [81, 135]}, "at_the_core": {"ang_from_the_core's_middle": 3.0, "side": "the extra half-plane's (compressed)", "clean_site's_Voronoi_volume_percent_over_the_crystal's": -6.2, "clean_site's_neighbours": {"As": 4}, "electron's_potential_energy_at_the_clean_site_over_the_far_atoms'_eV": 0.54, "nearest_atoms": "4 As at 2.28–2.35 Å", "ang_off_its_site": 0.38, "host_atoms_that_moved_over_0.3_bonds": 1, "Lowdin_charge_e": 0.58, "moment_added_to_the_cell_muB": 0.0, "charge_correction_eV": 0.07, "atoms": ["Ni 0.00 0.00 0.00", "As -2.05 -0.66 0.76", "As -0.47 1.93 -1.16", "As 1.31 -0.80 -1.73", "As 0.95 -0.77 2.01", "Al -3.16 0.02 -1.25", "Al 3.18 0.15 1.86", "Al 1.54 3.36 -0.56", "Al 0.12 -0.19 -3.73", "Al -2.09 -3.10 0.58", "Al 1.31 -3.20 -1.67", "As -2.83 2.46 -1.01", "As -2.14 -0.90 -3.28", "Al 3.43 0.17 -2.10", "As 2.75 2.59 1.50", "Al 1.25 -3.16 2.29", "Al 0.00 0.03 4.18", "Al -3.19 0.07 2.78", "As -0.98 -3.98 -1.44", "As -0.37 2.21 -3.76"]}, "in_the_perfect_crystal": {"nearest_atoms": "4 As at 2.38–2.40 Å", "ang_off_its_site": 0.11, "host_atoms_that_moved_over_0.3_bonds": 0, "Lowdin_charge_e": 0.86, "moment_added_to_the_cell_muB": 2.0, "guest's_Hirshfeld_moment_muB": 1.35, "charge_correction_eV": 0.07, "atoms": ["Ni 0.00 0.00 0.00", "As 1.13 -0.82 1.93", "As -0.07 2.39 -0.15", "As -2.28 -0.74 -0.14", "As 1.04 -0.74 -2.03", "Al -0.01 0.00 3.91", "Al 3.42 0.00 1.93", "Al -1.18 3.27 1.85", "Al 1.13 -3.24 1.94", "Al -3.48 0.01 1.85", "Al 2.21 3.26 -0.11", "Al -2.35 -3.19 -0.10", "Al 3.37 0.01 -2.09", "Al 1.11 -3.19 -2.09", "Al -0.04 0.02 -4.08", "Al -3.51 0.02 -2.09", "Al -1.20 3.30 -2.10"]}}, "notes_on_the_results": {"doubts": ["The main value in HSE06 and the dielectric-dependent r²SCAN hybrid is for another structure at the core, which was relaxed with 2 μB, while r²SCAN's has 0."]}, "run_times": ["r²SCAN relaxation of the host alone in the dipole's cell, with a search for lower electronic states, in our DFT code (576 atoms): 31 s on one H100.", "a search of a defect's sites and shapes, with the learned potential PET-OMat, 2 runs (576 atoms): 160 to 235 s each on 16 vCPUs (AMD EPYC).", "r²SCAN relaxation of the defect in the dipole's cell, with a search for lower electronic states, in our DFT code, 20 runs (576 atoms): 56 to 152 s each on one H100.", "relaxations with a learned potential, and not DFT, 9 runs (576 atoms): 3 to 16 s each on one shared H100.", "r²SCAN relaxation of the host after the guest has left, in the dipole's cell, with a search for lower electronic states, in our DFT code, 9 runs (576 atoms): 30 to 44 s each on one H100.", "HSE06 single point of the defect in the dipole's cell, with a search for lower electronic states, in our DFT code, 6 runs (576 atoms): 106 to 253 s each on one H100.", "HSE06 single point of the host alone in the dipole's cell, with a search for lower electronic states, in our DFT code (576 atoms): 49 s on one H100.", "r²SCAN relaxation of carriers that the clean core traps, in the dipole's cell, with a search for lower electronic states, in our DFT code, 8 runs (576 atoms): 31 to 216 s each on one H100.", "HSE06 single point of carriers that the clean core traps, in the dipole's cell, with a search for lower electronic states, in our DFT code, 2 runs (576 atoms): 49 to 68 s each on one H100.", "dielectric-dependent r²SCAN hybrid single point of the defect in the dipole's cell, with a search for lower electronic states, in our DFT code, 2 runs (576 atoms): 188 to 277 s each on one H100.", "dielectric-dependent r²SCAN hybrid single point of the host alone in the dipole's cell, with a search for lower electronic states, in our DFT code (576 atoms): 70 s on one H100.", "r²SCAN relaxation of the host alone in the perfect supercell, with a search for lower electronic states, in our DFT code (576 atoms): 24 s on one H100.", "r²SCAN relaxation of the defect in the perfect supercell, with a search for lower electronic states, in our DFT code, 4 runs (576 atoms): 46 to 82 s each on one H100.", "HSE06 single point of the defect in the perfect supercell, with a search for lower electronic states, in our DFT code, 4 runs (576 atoms): 89 to 192 s each on one H100.", "HSE06 single point of the host alone in the perfect supercell, with a search for lower electronic states, in our DFT code (576 atoms): 50 s on one H100.", "dielectric-dependent r²SCAN hybrid single point of the defect in the perfect supercell, with a search for lower electronic states, in our DFT code (576 atoms): 182 s on one H100.", "dielectric-dependent r²SCAN hybrid single point of the host alone in the perfect supercell, with a search for lower electronic states, in our DFT code (576 atoms): 72 s on one H100."]}